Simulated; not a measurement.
{"formula": "NaBrO2", "space_group": "P2_1/c", "property": "refractive index and optical absorption", "method": {"name": "r²SCAN by independent particles, moved to HSE06's gap, without excitons, local fields, phonons or spin–orbit coupling", "program": "dft", "known_error": "In our tests on 54 crystals with direct gaps over 1.2 eV, it missed the refractive index measured below the gap by 3% on average, while Abbe numbers were about a quarter too high, and absorption near the edge was often only half the measured."}, "notes": ["Local fields, which are strong in a molecule or a molecular ion, would lower the index most along its bonds, and can halve the birefringence.", "The onsets share the error of HSE06's gap. In our tests on 150 semiconductors to which it gave 1 to 4 eV, HSE06 missed the measured gap by 0.3 eV on average, and was up to about 1 eV too narrow in ionic ones.", "Coordinates of k are in the reciprocal axes of the conventional cell.", "The remaining notes are on the crystal's structure and ground state.", "The gap in r²SCAN is typically 20 to 30% too narrow, by our tests."], "caution": "The crystal's structure or ground state is in some doubt; see the notes after the results.", "values": {"refractive_index_at_long_wavelengths": 1.79, "electronic_permittivity": 3.19, "refractive_index_at_589_nm": 1.84, "refractive_index_at_589_nm_by_polarisation": {"at 39° from c": 1.7, "along b": 1.76, "at 10° from a": 2.03}, "birefringence_at_long_wavelengths": 0.281, "birefringence_at_589_nm": 0.326, "abbe_number": 21, "onset_of_direct_absorption_at_1_per_μm_eV": 3.68, "onset_above_band_gap_eV": 0.04, "onset_of_direct_absorption_at_10_per_μm_eV": 4.19, "direct_absorption_at_589_nm_per_μm": 0, "efficiency_of_an_ideal_solar_cell_0.5_μm_thick_by_direct_absorption_percent": 0.6}, "structure": {"cell": {"a": 4.334, "b": 11.197, "c": 6.324, "beta": 118.03}, "sites": [["Na", "4e", 0.1144, 0.1543, 0.1085], ["Br", "4e", 0.3721, 0.08, 0.701], ["O", "4e", 0.216, 0.5441, 0.7623], ["O", "4e", 0.4566, 0.1954, 0.9062]], "relaxed_in": "r²SCAN", "starting_structure": "a calculated one from the Materials Project"}, "ground_state": {"method": "r²SCAN", "program": "dft", "energy_above_hull_meV_per_atom": 331, "magnetic_order": "none"}, "notes_on_the_results": {"notes": ["Every transition is moved up by 1.18 eV, which makes the least direct gap 3.68 eV, as in HSE06. The band gap in HSE06 is 3.64 eV, and without phonons nothing is absorbed between the two.", "The transition across r²SCAN's least direct gap, at a point near k = (0.51, 0, −0.39), is forbidden or nearly so: its Kane energy 2|p|²/m is under 0.01 eV. The first transition at that point whose mean Kane energy is 1 eV or more lies 2.63 eV higher.", "The polarisations' onsets lie close together: their spread, from where one reaches 1 per μm to where all do, is 0.05 eV.", "Up to 11 eV, the mean ε₂, smoothed by 0.1 eV, has peaks of 1.2 at 4.5 eV, 3.8 at 6.4 eV, 3.8 at 7.0 eV and 3.7 at 10.7 eV.", "The remaining notes are on the crystal's structure and ground state.", "Learned potentials relaxed some other structures of this formula and put them higher, and DFT didn't calculate them, so one may still be lower."]}, "run_times": {"this_property": ["HSE06 single point with band energies (16 atoms, 30 k-points, bands at 10 k-points): 16 s on 16 vCPUs (AMD EPYC).", "r²SCAN single point with independent-particle optics (16 atoms, 60 k-points, 30-point k-mesh for the optics, 111 bands, k·p interpolation between the k-points): 42 s on 4 vCPUs (AMD EPYC).", "r²SCAN single point with independent-particle optics (16 atoms, 60 k-points, 1 k-point for the optics, 25 empty bands): 15 s on 4 vCPUs (AMD EPYC).", "Together these used 8.1 vCPU-minutes."]}}